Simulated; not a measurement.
{"formula": "Na3NpV2S6", "space_group": "C2/m", "property": "electric field gradients and quadrupole couplings", "method": {"name": "r²SCAN", "program": "dft", "known_error": "In our tests on 74 crystals, none a known magnet or with a U, 83 quadrupole couplings lay typically 10% from the measured ones, but small ones can be far off, and in four salts with nearly degenerate d orbitals Fe's Mössbauer splittings were mostly 1.6 to 3 times too large."}, "notes": ["The gradients are for atoms at rest. Vzz is the tensor's principal value of largest size. A coupling is the size of eQVzz/h, for the isotope's tabulated quadrupole moment Q (Stone, IAEA, INDC(NDS)-0833, 2021). A site's number counts its element's sites in the structure's order.", "Spin–orbit coupling is left out, which can move the gradients at and beside Np. In our tests it moved some heavy elements' by next to nothing, and Bi's in Bi₂Se₃ by over half.", "The remaining notes are on the crystal's structure and ground state.", "A partly filled 5f shell has several states in r²SCAN, and a calculation can end in one that is up to 0.1 eV per atom above the lowest, with another gap and another ranking of the magnetic orders.", "The ground state's moments on neptunium are the spins alone, without the orbital moments that spin–orbit coupling brings. The real moments on neptunium, and their order, may be quite different, or they may vanish.", "r²SCAN puts the filled 5f levels of neptunium too high and the empty ones too low, so the real gap may be much wider than r²SCAN's.", "r²SCAN can choose the wrong magnetic order, or give one to a crystal that really has none."], "caution": "Some of these results are doubtful; see the notes after them.", "structure": {"cell": {"a": 6.403, "b": 11.21, "c": 6.959, "beta": 108.06}, "sites": [["Na", "2a", 0, 0, 0], ["Na", "4g", 0, 0.3372, 0], ["Np", "2d", 0, 0.5, 0.5], ["V", "4h", 0, 0.1716, 0.5], ["S", "4i", 0.2161, 0, 0.7119], ["S", "8j", 0.2502, 0.3237, 0.7165]], "relaxed_in": "r²SCAN", "starting_structure": "a calculated one from the Alexandria database"}, "values": {"sites": {"Na1": {"Vzz_1e21_V_per_m2": -0.78, "asymmetry": 0.08, "isotope": "23Na", "quadrupole_coupling_size_MHz": 1.95, "highest_NQR_line_MHz": 0.977}, "Na2": {"Vzz_1e21_V_per_m2": 0.5, "asymmetry": 0.89, "isotope": "23Na", "quadrupole_coupling_size_MHz": 1.26, "highest_NQR_line_MHz": 0.709}, "Np": {"Vzz_1e21_V_per_m2": null}, "V": {"Vzz_1e21_V_per_m2": -4.42, "asymmetry": 0.6, "isotope": "51V", "quadrupole_coupling_size_MHz": 5.55, "highest_NQR_line_MHz": 1.15}, "S1": {"Vzz_1e21_V_per_m2": -3.59, "asymmetry": 0.19, "isotope": "33S", "quadrupole_coupling_size_MHz": 6.03, "highest_NQR_line_MHz": 3.03}, "S2": {"Vzz_1e21_V_per_m2": -3.75, "asymmetry": 0.22, "isotope": "33S", "quadrupole_coupling_size_MHz": 6.29, "highest_NQR_line_MHz": 3.17}}}, "ground_state": {"method": "r²SCAN", "program": "dft", "energy_above_hull_meV_per_atom": 0, "magnetic_order": "ferromagnetic"}, "notes_on_the_results": {"notes": ["In 10²¹ V/m², Vzz comes out as +13.6 (asymmetry 0.23) at Np. That isn't given as a value, since the f shell may be partly filled, and this calculation can't be relied on for which of its orbitals are filled.", "The gradients are those of the magnetic state, whose order, uneven filling of the orbitals or slight distortion can give a site a gradient or an asymmetry that the structure's symmetry forbids. Where it makes a site's atoms differ, the largest is given. Vzz runs from −0.78 to −0.67 at Na1, from −0.46 to +0.50 at Na2, from −3.59 to −3.16 at S1 and from −3.75 to −3.30 at S2. An NQR line leaves out the hyperfine field of that order, which would split it.", "Where the asymmetry is near 1, Vzz's sign and axis say little.", "The remaining notes are on the crystal's structure and ground state.", "A distortion to a lower symmetry shifts atoms by up to 0.10 Å, which is averaged out in the structure that is given."]}, "run_times": {"this_property": ["r²SCAN single point with electric field gradients (48 atoms, 128 k-points, spin-polarised): 15 min on 16 vCPUs (Intel Xeon)."]}}